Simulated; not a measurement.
{"formula": "Th2Fe7", "space_group": "R-3m", "property": "magnetic moments under pressure", "method": {"name": "r²SCAN, from cells of slightly less and more volume with the shape and atoms relaxed, at 0 K", "program": "dft", "known_error": "In our tests of r²SCAN on three strongly magnetic metals, the net moment's fall with pressure was within 12% of the measured one in two of them, but three times too small in YFe₂, and in 29 crystals whose d ln m/d ln V was 1 or more, another meta-GGA found no magnetic order in half, and typically differed by a factor of two in the rest."}, "notes": ["The values leave out spin–orbit coupling.", "The remaining notes are on the crystal's structure and ground state.", "r²SCAN puts the magnetic metals Cr, Fe and Co too low in energy beside many of their compounds, so one that has been made can seem unstable, most of all where that element is among its competing phases.", "r²SCAN can give a metal moments that are too large, or that the real one lacks, and can choose the wrong order."], "values": {"log_moment_slope_with_log_volume": 0.81, "hydrostatic_bulk_modulus_GPa": 115}, "structure": {"cell": {"a": 5.172, "c": 37.274}, "sites": [["Th", "6c", 0, 0, 0.3514], ["Th", "6c", 0, 0, 0.4494], ["Fe", "3a", 0, 0, 0], ["Fe", "6c", 0, 0, 0.1122], ["Fe", "6c", 0, 0, 0.2218], ["Fe", "9d", 0.5, 0, 0.5], ["Fe", "18h", 0.1684, 0.8316, 0.7243]], "relaxed_in": "r²SCAN", "starting_structure": "a calculated one from the Materials Project"}, "ground_state": {"method": "r²SCAN", "program": "dft", "energy_above_hull_meV_per_atom": 35, "magnetic_order": "ferromagnetic"}, "notes_on_the_results": {"notes": ["With 2% less and more volume (steps of 0.02 in ln V), and the shape and atoms relaxed, in the same magnetic order, the pressure changes by +2.39 and −2.20 GPa, which is a bulk modulus of 115 GPa. Each 1% of volume changes a by 0.36% and c by 0.29%.", "The integral of the spin density's size, which is 2.40 μB per atom, changes by −1.63% when squeezed and by +1.62% when stretched, so d ln m/d ln V is 0.81. The net moment changes by −0.152 and +0.149 μB per formula unit."]}, "run_times": {"this_property": ["r²SCAN relaxation in a fixed cell, 5 runs (18 atoms, 392 k-points, spin-polarised): from 84 s (4 steps) to 2.0 min (3 steps) on 16 vCPUs (Intel Xeon), summing to 8.3 min."]}}